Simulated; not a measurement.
{"formula": "NaAlSiO4", "space_group": "Pca2_1", "property": "elastic stiffness", "method": {"name": "r²SCAN, from the stresses under strains of about 1% with the atoms relaxed, at 0 K", "program": "dft", "known_error": "In our tests of r²SCAN on semiconductors and insulators without moments, the bulk modulus was typically 6% from the measured one (167 crystals), and the shear modulus 4%, mostly too high (57)."}, "notes": ["The constants are the independent ones, in Voigt's notation, with x along a and y in the plane of a and b.", "The first three moduli are a polycrystal's, as Hill's means of Reuss's and Voigt's bounds, and they give the sound speeds and the Debye temperature. The hydrostatic bulk modulus is a single crystal's, in the limit of zero pressure. The minimum conductivity is Cahill's estimate of what vibrations alone would carry in the same solid fully disordered, at high temperature, and isn't the crystal's.", "An elastically stable crystal can still have unstable vibrations.", "The remaining notes are on the crystal's structure and ground state.", "The gap in r²SCAN is typically 20 to 30% too narrow, by our tests."], "values": {"bulk_modulus_GPa": 60.4, "shear_modulus_GPa": 38.4, "young_modulus_GPa": 95.1, "poisson_ratio": 0.24, "elastically_stable": true, "elastic_constants_GPa": {"C11": 102, "C12": 38.2, "C13": 33.9, "C22": 111, "C23": 43.9, "C33": 99.6, "C44": 52.6, "C55": 49.4, "C66": 29.8}, "density_g_per_cm3": 2.55, "hydrostatic_bulk_modulus_GPa": 60.2, "bulk_modulus_bounds_GPa": [60.2, 60.6], "shear_modulus_bounds_GPa": [37.3, 39.5], "universal_anisotropy_index": 0.3, "bulk_over_shear_modulus": 1.57, "young_moduli_along_x_y_z_GPa": [85.0, 85.8, 78.3], "linear_compressibilities_along_x_y_z_per_TPa": [6.1, 4.55, 5.96], "longitudinal_sound_speed_km_per_s": 6.62, "transverse_sound_speed_km_per_s": 3.88, "mean_sound_speed_km_per_s": 4.31, "debye_temperature_K": 542, "minimum_lattice_thermal_conductivity_W_per_m_K": 1.4}, "measured": ["Measured on NaAlSiO4 (nepheline, P63): Poisson's ratio 0.24 (natural mineral, Vishnevya Mts).", "Measured on NaAlSiO4 (nepheline, P63): Poisson's ratio 0.24 (natural mineral, Southeast Tuva).", "Measured on NaAlSiO4 (nepheline, P63): Young's modulus 77.4 GPa (natural mineral, Vishnevya Mts).", "Measured on NaAlSiO4 (nepheline, P63): Young's modulus 70.1 GPa (natural mineral, Southeast Tuva).", "Measured on NaAlSiO4 (calcium ferrite type, Pnma): bulk modulus 185 GPa (third-order Birch-Murnaghan fit, K0 and K0' both refined, X-ray diffraction).", "Measured on NaAlSiO4 (calcium ferrite type, Pnma): bulk modulus 220 GPa (K' = 4.1, compression to 40 GPa).", "Measured on NaAlSiO4 (calcium ferrite type, Pnma): bulk modulus 185 GPa (polycrystal, third-order Birch-Murnaghan fit, K' refined, diamond anvil cell XRD).", "Measured on NaAlSiO4 (nepheline, P63): density 2.63 g/cm³.", "Measured on NaAlSiO4 (nepheline, P63): density 2.6 g/cm³.", "Measured on NaAlSiO4 (nepheline, hexagonal, P63): density 2.623 g/cm³ (298 K).", "Measured on NaAlSiO4 (nepheline, P63): shear modulus 28.2 GPa (natural mineral, Southeast Tuva).", "Measured on NaAlSiO4 (nepheline, P63): shear modulus 31.2 GPa (natural mineral, Vishnevya Mts)."], "structure": {"cell": {"a": 10.259, "b": 5.16, "c": 13.999}, "sites": [["Na", "4a", 0.0243, 0.0487, 0], ["Na", "4a", 0.2123, 0.5582, 0.2476], ["Al", "4a", 0.0274, 0.9404, 0.7491], ["Al", "4a", 0.2203, 0.5472, -0.003], ["Si", "4a", 0.0312, 0.4412, 0.6224], ["Si", "4a", 0.2225, 0.0468, 0.3741], ["O", "4a", 0.0024, 0.856, 0.1515], ["O", "4a", -0.0075, 0.6241, 0.7124], ["O", "4a", 0.0575, 0.4882, 0.0296], ["O", "4a", 0.0708, 0.9875, 0.3482], ["O", "4a", 0.1837, 0.483, 0.5975], ["O", "4a", 0.1908, 0.9628, 0.7825], ["O", "4a", 0.2632, 0.8754, 0.4667], ["O", "4a", 0.2444, 0.3517, 0.3979]], "relaxed_in": "r²SCAN", "starting_structure": "a measured one from the Crystallography Open Database"}, "ground_state": {"method": "r²SCAN", "program": "dft", "energy_above_hull_meV_per_atom": 0, "magnetic_order": "none"}, "run_times": {"this_property": ["r²SCAN relaxation in a fixed cell for the elastic constants, 7 runs (56 atoms, 36 k-points): from 39 s (1 step) to 2.9 min (5 steps) on 16 vCPUs (Intel Xeon), summing to 14 min."]}}